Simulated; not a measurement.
{"formula": "ZnGaAlTe3Se", "space_group": "P1", "property": "relaxed structure and formation energy", "method": {"name": "r²SCAN+rVV10", "program": "dft", "known_error": "On compounds with a large volume per atom in our tests, it missed measured formation enthalpies by 0.06 eV per atom and volumes by 1.7% on average. Its competing phases and elements may have used any of our builds. Put on one zero, their energies agreed within 0.13 meV per atom in nine of ten, but about one magnetic run in fifty ended in another state."}, "notes": ["A learned potential took the relaxation's first steps, and DFT finished it. No distortion of lower symmetry was looked for, except any that an order of spins or orbitals brings, so the crystal may be unstable against one.", "The values with spin–orbit coupling rest on a further run, with no atom moved. All the others leave it out.", "The hull is built from a list of measured and predicted phases of these elements, in the same method. Most of those were relaxed by a learned potential and then loosely by DFT, which in a few left the potential's cell as it was.", "A label such as Te1 counts that element's sites, in the structure's order.", "Our list of phases has no other structure of this formula, so none was compared.", "The gap in r²SCAN+rVV10 is typically 20 to 30% too narrow, by our tests.", "With spin–orbit coupling a gap in r²SCAN+rVV10 is usually too narrow, so it needn't be nearer the real one than the gap without."], "structure": {"cell": {"a": 5.88, "b": 5.888, "c": 7.097, "alpha": 114.34, "beta": 113.47, "gamma": 90.9}, "sites": [["Zn", "1a", 0, 0, 0], ["Ga", "1a", 0.7545, 0.2795, 0.5137], ["Al", "1a", 0.5208, 0.5218, 0.9972], ["Te", "1a", 0.1401, 0.1224, 0.7361], ["Te", "1a", 0.3795, 0.8783, 0.2717], ["Te", "1a", 0.9107, 0.4169, 0.2707], ["Se", "1a", 0.6247, 0.6392, 0.7482]], "relaxed_in": "r²SCAN+rVV10", "before_relaxation": {"source": "a calculated one from the Open Quantum Materials Database", "space_group": "P1", "cell": {"a": 5.947, "b": 5.957, "c": 7.201, "alpha": 114.35, "beta": 113.2, "gamma": 91.01}, "sites": [["Zn", "1a", 0, 0, 0], ["Ga", "1a", 0.7553, 0.2754, 0.5132], ["Al", "1a", 0.5197, 0.5193, 0.9969], ["Te", "1a", 0.1424, 0.118, 0.7339], ["Te", "1a", 0.3769, 0.8744, 0.2707], ["Te", "1a", 0.9102, 0.4185, 0.2703], ["Se", "1a", 0.6234, 0.6363, 0.7483]]}}, "values": {"formation_energy_eV_per_atom": -0.578, "energy_above_hull_meV_per_atom": 27, "cohesive_energy_eV_per_atom": 3.25, "band_gap_eV": 1.68, "gap_is_direct": false, "least_direct_gap_eV": 2.03, "density_g_per_cm3": 5.17, "volume_Å3_per_atom": 28.65, "magnetic_order": "none", "formation_energy_with_spin_orbit_eV_per_atom": -0.571, "band_gap_with_spin_orbit_eV": 1.47, "least_direct_gap_with_spin_orbit_eV": 1.85, "dimensions_of_bonding": 3, "is_polar": true, "nearest_neighbours_Å": {"Al–Se": 2.41, "Ga–Se": 2.45, "Zn–Se": 2.48, "Ga–Te": 2.62}, "neighbours": {"Zn": "1 Se at 2.48 Å and 3 Te (2 at 2.64 and 1 at 2.65 Å) [ZnSeTe₃ tetrahedron, angles 107 to 114°]", "Ga": "1 Se at 2.45 Å and 3 Te (2 at 2.62 and 1 at 2.63 Å) [GaSeTe₃ tetrahedron, angles 104 to 117°]", "Al": "1 Se at 2.41 Å and 3 Te (1 at 2.62 and 2 at 2.63 Å) [AlSeTe₃ tetrahedron, angles 105 to 114°]", "Te1, Te2 and Te3": "1 Ga at 2.62 to 2.63 Å, 1 Al at 2.62 to 2.63 Å and 1 Zn at 2.64 to 2.65 Å", "Se": "1 Al at 2.41 Å, 1 Ga at 2.45 Å and 1 Zn at 2.48 Å"}, "shortest_distances_of_other_pairs_Å": {"Ga–Al": 3.93, "Zn–Al": 3.94, "Zn–Ga": 3.97}, "lowest_mixture_of_other_formulas": [{"formula": "ZnGa2Te4", "space_group": "I-4", "share_of_atoms": 0.5, "formation_energy_eV_per_atom": -0.447, "structure_is_from": "the Materials Project"}, {"formula": "ZnAl2Se4", "space_group": "I-4", "share_of_atoms": 0.25, "formation_energy_eV_per_atom": -0.976, "structure_is_from": "the Materials Project"}, {"formula": "ZnAl2Te4", "space_group": "I-4", "share_of_atoms": 0.25, "formation_energy_eV_per_atom": -0.552, "structure_is_from": "the Materials Project"}], "energy_above_that_mixture_meV_per_atom": 27}, "notes_on_the_results": {"notes": ["Through its 3 Te and 1 Se, Zn shares corners with 4 Ga and 4 Al. Through its 3 Te and 1 Se, Ga shares corners with 4 Zn and 4 Al. Through its 3 Te and 1 Se, Al shares corners with 4 Zn and 4 Ga.", "The formation energy is relative to hcp Zn, α-Ga, fcc Al, trigonal Te and trigonal Se.", "No moments survive from a start with parallel spins.", "The band gap is indirect, from Γ to the zone-boundary point k = (0, 0, 0.5). The least direct gap lies at the zone-boundary point k = (0.5, −0.5, 0). Here k is in the reciprocal axes of the conventional cell."]}, "run_times": {"relaxation_and_ground_state": ["The learned potential PET-MAD, first guess at the structure, which DFT may not use (7 atoms): 13 s on 4 vCPUs (AMD EPYC).", "r²SCAN+rVV10 single point, 2 runs (7 atoms): 11 s (36 k-points) and 30 s (4×4×4 k-mesh, spin-polarised) on 4 vCPUs (AMD EPYC).", "r²SCAN+rVV10 single point (7 atoms, 240 k-points): 13 s on 16 vCPUs (AMD EPYC).", "r²SCAN+rVV10 relaxation (7 atoms, 4×4×4 k-mesh, 6 steps): 14 s on 16 vCPUs (AMD EPYC).", "r²SCAN+rVV10 single point with band energies (7 atoms, 4×4×4 k-mesh, bands at 196 k-points): 15 s on 16 vCPUs (AMD EPYC).", "r²SCAN+rVV10 single point with band energies (7 atoms, 4×4×4 k-mesh, bands at 36 k-points): 19 s on 4 vCPUs (AMD EPYC).", "r²SCAN+rVV10+SOC single point with band energies, 2 runs (7 atoms, 36 k-points): 16 s (bands at 12 k-points) and 16 s (with a search for the band edges over many further k-points) on 16 vCPUs (AMD EPYC).", "Together these used 25 vCPU-minutes."]}}